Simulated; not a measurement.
{"formula": "Dy2O2(SO4)", "space_group": "C2/c", "property": "surface energy and band edges", "of": {"face": "(3 1 0)", "termination": "O, with 4 O at 0.49 Å beneath it as cut"}, "method": {"name": "r²SCAN on a slab, with HSE06 for the band edges that are marked so", "program": "our DFT code", "known_error": "In our tests on ten faces, ionisation energies were on average 0.4 eV off in HSE06 and 0.8 in r²SCAN, and up to 1.1 and 1.7 too low (MgO), and seven faces' affinities 0.3 and 0.4 eV off on average, and up to 0.9 and 1.2; the surface energy is untested."}, "notes": ["The band edges are the crystal's own, and leave out the face's states in the gap.", "The cut breaks 16.9 Dy–O (2.24 to 2.70 Å) bonds per nm², for the two new faces together.", "The band edges leave out the 4f levels of Dy, which may really lie in the gap and set the ionisation energy or the affinity.", "The slab is bare and stoichiometric. A learned potential (PET-OMat) chose its cut and starting positions, from which r²SCAN relaxed it, with its middle held. A reconstruction may have been missed.", "The remaining notes are on the crystal's structure and ground state.", "Dy is calculated as trivalent, with its 4f electrons held in the core, so their moment and levels are left out. Its PAW file is pslibrary's, regenerated with an added f projector that was set by agreement with VASP.", "The gap in r²SCAN is usually too narrow, but the 4f levels that are left out, above all Pr's and Tb's, can really lie inside a wide gap, and make the real one narrower still."], "caution": "Some of these results are doubtful; see the notes after them.", "structure": {"cell": {"a": 13.353, "b": 4.142, "c": 7.99, "beta": 107.94}, "sites": [["Dy", "8f", 0.1713, 0.0094, 0.0846], ["S", "4e", 0, 0.4449, 0.25], ["O", "8f", 0.0004, 0.2321, 0.4002], ["O", "8f", 0.0951, 0.3545, 0.7982], ["O", "8f", 0.2452, 0.481, 0.6229]], "relaxed_in": "r²SCAN", "starting_structure": "a calculated one from the Open Quantum Materials Database", "slab": {"atoms": 108, "thickness_A": 17.8, "surface_cell": {"a": 7.99, "b": 9.12, "gamma": 77.0}}}, "values": {"surface_energy_J_per_m2": 0.77, "ionisation_energy_eV": 7.37, "electron_affinity_eV": 1.35, "ionisation_energy_hse06_eV": 8.11, "electron_affinity_hse06_eV": 1.02, "gap_at_face_eV": 5.34, "filled_surface_states_above_valence_top_eV": 0.39, "empty_surface_states_below_conduction_bottom_eV": 0.29, "tensile_surface_stress_averaged_over_directions_N_per_m": 2.1, "outer_atoms_move_out_from_slab_middle_A": {"O": -0.05}}, "ground_state": {"method": "r²SCAN", "program": "our DFT code", "energy_above_hull_meV_per_atom": 0, "magnetic_order_without_4f_moments": "none"}, "notes_on_the_results": {"notes": ["The gap is wider than any in our tests, so the band edges may be off by more than in those."]}, "run_times": {"this_property": ["The learned potential PET-OMat, first guess at the structure, which DFT may not use (18 atoms): 8 s on 4 vCPUs (AMD EPYC).", "The learned potential PET-OMat, screening and relaxations of candidate slabs, 3 runs (at most 128 atoms): from 77 s (1 face) to 6.9 min (12 faces) on 16 vCPUs (Intel Xeon), summing to 9.7 min.", "Our DFT code, r²SCAN relaxation in a fixed cell (72 atoms, 6 k-points, cell with vacuum, 8 steps): 5 s on one H100 GPU.", "Our DFT code, r²SCAN relaxation in a fixed cell (36 atoms, 8 k-points, cell with vacuum, 6 steps): 69 s on 4 vCPUs (Intel Xeon Platinum 8375C).", "Our DFT code, r²SCAN single point, 4 runs: from 13 s (18 atoms, 75 k-points) to 62 s (72 atoms, 9 k-points, cell with vacuum) on 4 vCPUs, summing to 2.4 min.", "Our DFT code, r²SCAN relaxation in a fixed cell, 4 runs (cell with vacuum): from 12 s (54 atoms, 8 k-points, 7 steps) to 67 s (108 atoms, 6 k-points, 6 steps) on 16 vCPUs, summing to 2.2 min.", "Our DFT code, r²SCAN single point, 5 runs (cell with vacuum): from 7 s (36 atoms, 15 k-points) to 45 s (108 atoms, 9 k-points) on 16 vCPUs, summing to 91 s.", "Our DFT code, r²SCAN single point, 3 runs: from 19 s (18 atoms, 60 k-points) to 31 s (36 atoms, 6 k-points, cell with vacuum) on 4 vCPUs (Intel Xeon), summing to 69 s.", "Our DFT code, r²SCAN single point with band energies, 3 runs (cell with vacuum): from 29 s (54 atoms, 15 k-points, bands at 35 k-points) to 76 s (108 atoms, 9 k-points, bands at 17 k-points) on 16 vCPUs (Intel Xeon), summing to 2.6 min.", "Our DFT code, r²SCAN single point with band energies, 2 runs (18 atoms, bands at 1 k-point): 9 s (30 k-points) and 10 s (36 k-points) on 4 vCPUs (Intel Xeon).", "Our DFT code, HSE06 single point with band energies (18 atoms, 30 k-points, bands at 3 k-points): 43 s on 16 vCPUs (AMD EPYC).", "Our DFT code, HSE06 single point, 3 runs (cell with vacuum): from 3.3 min (36 atoms, 6 k-points) to 61 min (72 atoms, 4 k-points) on 16 vCPUs, summing to 69 min.", "Together these used 23 vCPU-hours and 5 s of an H100.", "These runs were for 3 cuts of its faces together."]}}